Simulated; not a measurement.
{"material": "amorphous SiO₂/largely crystalline HfO₂ with an oxide layer of 75% Ce and 25% Ac", "family": "dipole layers between amorphous silica and largely crystalline hafnia", "design": {"dopant": "Ac", "codopant": "Ce", "share": 75}, "added_cations_1e14_per_cm2": {"Ac": 1.81, "Ce": 5.44}, "method": "Learned potentials made this structure. NEP89 quenched the two films, and PET-MAD relaxed them, and then, with every mass set to 25 u, melted the middle of the stack at 5000 K, held it at 3200 K for 4.5 ps, cooled it to 1400 K in 9 ps and then to 100 K, and relaxed it. r²SCAN at 500 eV (PAW, Γ point, dipole correction) then relaxed it for up to 12 steps, towards 0.12 eV/Å. Atoms tagged 0 stayed where the potentials put them, and those tagged 2 moved as one body. The undoped stacks' and crystalline oxides' values were calculated beforehand in the DFT code, with the same PAW files. A threshold shift is the vacuum step of a blank, which is the same stack with a layer of HfO₂, less this stack's.", "check_against_measurements": "This method missed its check: for six elements, differences between mean shifts were 0.32 V off, where 0.25 was allowed and predicting no change gives 0.44. That supports a large change's direction, and not its size. The other quantities are unchecked. No measured shift was compared for Ac. No measured shift was compared for Ce.", "limits": "There is no silicon channel, gate metal or fixed charge, and the layer was put at the interface by hand. The potentials have no explicit long-range electrostatics. PET-MAD's energies favour large dipoles more than r²SCAN's do, so it probably exaggerates differences between layers. The slab's free faces can set its gap. The melt's height is fixed by an assumed volume for each oxide, which the added thickness mostly repeats.", "note": "This is one small glass. Its step scatters from glass to glass by 0.6 to 1.2 V, depending on the layer, so only the mean of many is a prediction. A state's shares are as the DFT code divides it among the atoms, and another division would give other shares.", "zero_of_the_shifts": "The blank only adds HfO₂ to HfO₂, which should shift nothing, yet its vacuum step lies 0.26 ± 0.05 V from that of the stack with no layer, for an unknown cause. So the zero of these shifts is unsure by about that much, and those from the blank were mostly more negative than the measured ones.", "threshold_shift_of_all_cells_V": {"mean": -0.595, "standard_error": 0.069, "cells": 121, "mean_from_the_stack_with_no_layer": -0.328}, "r2SCAN": {"vacuum_step_hafnia_less_silica_eV": -1.251, "slab_gap_eV": 1.415, "highest_filled_state_shares": {"O": 0.91, "Si": 0.01, "Hf": 0.01, "Ce": 0.04, "Ac": 0.02}, "lowest_empty_state_shares": {"O": 0.04, "Si": 0.0, "Hf": 0.0, "Ce": 0.96, "Ac": 0.0}, "threshold_shift_V": 0.335, "largest_force_left_eV_per_angstrom": 0.082, "dopants": {"Ac": {"effective_coordination_number": 5.56, "oxygen_bond_angstrom": 2.518, "share_of_its_oxygens_on_Si": 0.38, "share_of_its_oxygens_on_Hf": 0.54}, "Ce": {"effective_coordination_number": 4.38, "oxygen_bond_angstrom": 2.182, "share_of_its_oxygens_on_Si": 0.4, "share_of_its_oxygens_on_Hf": 0.56}}, "Si_O_Si_bridges": 42, "oxygens_on_one_Si": 12, "O_O_bonds": 0}, "structure_from_the_learned_potentials": {"cell_angstrom": [10.5, 10.5, 30.0], "elements": "O O O O O O O O O O Si O O Si O Si O Si Si Si O O Si O Si Si O O O O O O O O O Si Si Si Si O O O O Si Si Si Si O O O O O O Si O Si Si Si O Si Si O O O Si O O O O O O O O O Hf O O Hf O O O O Hf Hf O Hf Hf O O O O O O O Hf Hf Hf O O O Hf O O O O Hf O O O O O Hf Hf O O O O Hf O O O Hf Hf O O Hf Hf O O O Hf O Hf O O Hf Hf O Hf O Hf O O O O O O O Ce O O O O O Ce Ac O Ac O O Ce Ce O O Ce Ce O", "tags": "11111101011001100110110011000111111010000000110010101101010001010100000021221212222211112112111112211221111222121222221121212211222221111121221111111111111111111111111", "positions_angstrom": [[9.893, 4.871, 11.362], [4.225, 6.438, 13.351], [9.85, 10.031, 11.021], [1.547, 0.383, 9.776], [3.744, 5.736, 15.848], [1.079, 4.517, 18.544], [4.453, 9.65, 6.899], [1.467, 1.307, 15.566], [8.537, 1.467, 6.45], [8.544, 7.037, 11.018], [3.957, 5.357, 12.207], [7.376, 3.233, 5.138], [0.946, 4.693, 7.139], [3.26, 3.067, 12.411], [4.643, 9.514, 12.664], [6.876, 3.673, 9.061], [5.668, 2.308, 6.662], [5.751, 9.271, 11.587], [1.544, 1.933, 10.276], [7.638, 4.477, 6.178], [7.619, 4.618, 10.163], [6.979, 2.131, 9.602], [7.037, 1.801, 5.923], [3.736, 7.984, 8.958], [1.386, 1.566, 13.982], [0.032, 10.297, 9.611], [4.227, 7.091, 6.551], [0.634, 2.072, 6.731], [2.06, 8.692, 7.033], [9.578, 8.615, 13.062], [2.479, 4.57, 12.467], [4.134, 5.932, 10.696], [5.875, 0.107, 10.695], [0.153, 2.126, 11.063], [3.74, 8.372, 15.199], [10.15, 5.696, 7.163], [8.268, 7.823, 12.444], [1.544, 3.213, 7.469], [5.978, 0.838, 9.31], [6.539, 0.26, 5.546], [0.088, 8.867, 8.865], [5.784, 6.479, 8.528], [7.687, 3.846, 7.676], [4.573, 2.698, 7.788], [7.729, 6.521, 15.212], [4.813, 7.038, 9.716], [0.469, 8.68, 7.283], [9.09, 5.178, 6.038], [5.701, 7.969, 10.646], [5.279, 3.87, 8.703], [7.66, 6.824, 13.583], [10.352, 9.984, 6.507], [2.9, 2.26, 11.078], [9.942, 10.175, 12.645], [9.738, 0.863, 8.638], [3.354, 6.894, 14.731], [5.798, 6.813, 6.921], [8.979, 5.624, 10.256], [4.536, 1.378, 8.744], [9.944, 0.983, 7.037], [3.575, 8.362, 7.369], [9.318, 6.345, 15.463], [6.461, 5.6, 6.092], [0.896, 0.183, 13.224], [6.073, 9.755, 6.762], [4.708, 3.86, 12.326], [9.519, 5.755, 8.656], [6.605, 8.215, 6.61], [3.15, 3.108, 7.128], [6.627, 10.364, 8.178], [1.504, 2.949, 9.056], [10.481, 7.232, 6.766], [4.741, 1.457, 23.045], [4.732, 4.647, 19.444], [1.239, 8.178, 24.435], [1.236, 9.432, 22.852], [6.49, 1.767, 14.69], [6.488, 5.594, 23.334], [5.324, 6.88, 18.43], [1.241, 6.707, 23.047], [6.487, 4.219, 24.805], [8.235, 9.434, 22.852], [9.989, 5.595, 23.335], [4.741, 2.927, 24.436], [1.215, 9.737, 19.502], [1.274, 1.232, 20.314], [6.731, 8.366, 18.078], [6.578, 0.186, 21.25], [8.238, 6.71, 23.045], [0.852, 4.682, 15.842], [0.016, 2.909, 20.491], [1.242, 4.181, 22.855], [6.945, 10.482, 16.955], [6.756, 8.217, 20.33], [1.237, 4.677, 20.526], [1.424, 8.39, 20.825], [7.612, 3.049, 15.51], [2.991, 1.779, 24.862], [2.988, 4.22, 24.813], [4.083, 0.411, 16.478], [8.367, 9.839, 20.554], [9.984, 1.78, 24.862], [2.991, 7.03, 24.863], [6.506, 5.791, 21.233], [8.264, 6.487, 18.683], [4.813, 6.55, 20.347], [9.98, 0.458, 21.271], [6.488, 9.47, 24.81], [8.239, 1.462, 23.036], [4.739, 6.709, 23.043], [1.366, 1.443, 18.339], [9.986, 0.344, 23.336], [5.26, 1.328, 17.729], [6.488, 7.028, 24.862], [9.989, 7.03, 24.861], [4.745, 9.433, 22.85], [4.736, 4.182, 22.854], [2.988, 0.344, 23.335], [1.196, 6.696, 19.931], [9.651, 8.207, 20.923], [1.238, 1.457, 23.052], [4.753, 10.029, 20.576], [4.74, 8.178, 24.434], [4.658, 1.51, 19.682], [2.989, 9.471, 24.804], [8.239, 2.928, 24.431], [8.871, 0.41, 17.414], [8.491, 9.159, 18.646], [8.239, 4.186, 22.849], [6.493, 1.777, 24.859], [8.238, 8.179, 24.436], [9.987, 4.222, 24.806], [6.491, 0.342, 23.334], [3.604, 8.211, 20.627], [6.935, 5.138, 15.659], [4.476, 3.287, 20.809], [8.301, 6.7, 20.597], [8.877, 0.818, 13.065], [1.239, 2.93, 24.439], [6.454, 2.97, 17.293], [2.99, 5.592, 23.339], [9.984, 9.472, 24.807], [9.784, 5.353, 21.184], [10.323, 9.713, 16.751], [7.192, 9.041, 12.337], [2.922, 0.263, 21.251], [0.496, 2.869, 13.586], [9.102, 2.14, 16.456], [0.321, 5.203, 13.926], [8.462, 1.105, 19.299], [1.995, 7.967, 17.356], [8.594, 3.893, 13.856], [3.158, 5.436, 21.236], [7.056, 7.752, 16.09], [1.698, 3.088, 17.009], [0.063, 6.678, 17.552], [2.951, 2.047, 13.621], [5.579, 9.967, 14.746], [5.278, 9.729, 18.675], [1.782, 6.701, 14.272], [8.442, 2.796, 20.815], [5.126, 4.865, 17.19], [2.504, 2.911, 20.643], [3.869, 3.033, 17.319], [1.977, 9.86, 16.922], [9.0, 2.794, 12.152], [6.493, 2.964, 20.978]]}, "structure_after_r2SCAN": {"cell_angstrom": [10.5, 10.5, 30.0], "elements": "O O O O O O O O O O Si O O Si O Si O Si Si Si O O Si O Si Si O O O O O O O O O Si Si Si Si O O O O Si Si Si Si O O O O O O Si O Si Si Si O Si Si O O O Si O O O O O O O O O Hf O O Hf O O O O Hf Hf O Hf Hf O O O O O O O Hf Hf Hf O O O Hf O O O O Hf O O O O O Hf Hf O O O O Hf O O O Hf Hf O O Hf Hf O O O Hf O Hf O O Hf Hf O Hf O Hf O O O O O O O Ce O O O O O Ce Ac O Ac O O Ce Ce O O Ce Ce O", "tags": "11111101011001100110110011000111111010000000110010101101010001010100000021221212222211112112111112211221111222121222221121212211222221111121221111111111111111111111111", "positions_angstrom": [[9.888, 4.778, 11.308], [4.219, 6.38, 13.366], [9.86, 10.038, 11.002], [1.582, 0.358, 9.718], [3.873, 5.592, 15.864], [1.413, 4.275, 18.502], [4.453, 9.65, 6.899], [1.606, 1.164, 15.501], [8.537, 1.467, 6.45], [8.59, 7.009, 10.999], [3.97, 5.335, 12.189], [7.376, 3.233, 5.138], [0.946, 4.693, 7.139], [3.31, 3.034, 12.356], [4.685, 9.487, 12.666], [6.876, 3.673, 9.061], [5.668, 2.308, 6.662], [5.784, 9.26, 11.581], [1.615, 1.897, 10.242], [7.638, 4.477, 6.178], [7.606, 4.626, 10.152], [6.986, 2.132, 9.595], [7.037, 1.801, 5.923], [3.736, 7.984, 8.958], [1.458, 1.474, 13.935], [0.05, 10.299, 9.596], [4.227, 7.091, 6.551], [0.634, 2.072, 6.731], [2.06, 8.692, 7.033], [9.63, 8.569, 13.03], [2.496, 4.524, 12.406], [4.143, 5.942, 10.695], [5.924, 0.106, 10.7], [0.259, 2.068, 11.078], [3.769, 8.262, 15.224], [10.15, 5.696, 7.163], [8.315, 7.783, 12.424], [1.544, 3.213, 7.469], [5.978, 0.838, 9.31], [6.539, 0.26, 5.546], [0.088, 8.867, 8.865], [5.784, 6.479, 8.528], [7.687, 3.846, 7.676], [4.573, 2.698, 7.788], [7.84, 6.378, 15.152], [4.82, 7.048, 9.713], [0.469, 8.68, 7.283], [9.09, 5.178, 6.038], [5.731, 7.976, 10.62], [5.279, 3.87, 8.703], [7.735, 6.747, 13.542], [10.352, 9.984, 6.507], [2.989, 2.224, 11.013], [9.997, 10.128, 12.623], [9.738, 0.863, 8.638], [3.402, 6.761, 14.797], [5.798, 6.813, 6.921], [8.985, 5.594, 10.242], [4.536, 1.378, 8.744], [9.944, 0.983, 7.037], [3.575, 8.362, 7.369], [9.427, 6.166, 15.385], [6.461, 5.6, 6.092], [0.976, 0.104, 13.155], [6.073, 9.755, 6.762], [4.742, 3.851, 12.294], [9.519, 5.755, 8.656], [6.605, 8.215, 6.61], [3.15, 3.108, 7.128], [6.627, 10.364, 8.178], [1.504, 2.949, 9.056], [10.481, 7.232, 6.766], [5.13, 1.275, 22.981], [5.15, 4.472, 19.417], [1.627, 7.996, 24.37], [1.625, 9.25, 22.787], [6.539, 1.654, 14.73], [6.876, 5.412, 23.27], [5.584, 6.724, 18.385], [1.63, 6.525, 22.982], [6.876, 4.037, 24.74], [8.624, 9.252, 22.787], [10.377, 5.414, 23.27], [5.129, 2.745, 24.372], [1.661, 9.561, 19.436], [1.635, 1.05, 20.258], [6.968, 8.237, 18.047], [6.946, -0.019, 21.186], [8.627, 6.528, 22.98], [0.917, 4.387, 15.82], [0.381, 2.725, 20.528], [1.63, 3.999, 22.79], [7.175, 10.347, 16.939], [7.016, 7.995, 20.268], [1.61, 4.493, 20.474], [1.776, 8.19, 20.751], [7.757, 2.89, 15.453], [3.379, 1.597, 24.798], [3.377, 4.038, 24.748], [4.261, 0.296, 16.512], [8.741, 9.702, 20.502], [10.372, 1.599, 24.797], [3.379, 6.849, 24.798], [6.902, 5.578, 21.186], [8.57, 6.272, 18.638], [5.197, 6.388, 20.329], [10.39, 0.233, 21.204], [6.876, 9.289, 24.746], [8.628, 1.28, 22.972], [5.127, 6.527, 22.979], [1.575, 1.296, 18.286], [10.375, 0.162, 23.271], [5.538, 1.2, 17.669], [6.876, 6.846, 24.797], [10.377, 6.848, 24.796], [5.133, 9.252, 22.785], [5.124, 4.0, 22.789], [3.377, 0.163, 23.27], [1.567, 6.489, 19.877], [10.004, 8.041, 20.818], [1.626, 1.275, 22.987], [5.102, 9.845, 20.532], [5.129, 7.996, 24.37], [5.039, 1.35, 19.632], [3.377, 9.29, 24.739], [8.627, 2.746, 24.366], [9.13, 0.268, 17.359], [8.73, 9.016, 18.606], [8.627, 4.004, 22.784], [6.882, 1.596, 24.795], [8.626, 7.997, 24.371], [10.376, 4.04, 24.742], [6.879, 0.16, 23.27], [3.952, 8.018, 20.617], [7.053, 4.989, 15.558], [4.849, 3.106, 20.762], [8.647, 6.544, 20.534], [8.948, 0.774, 13.073], [1.627, 2.748, 24.374], [6.732, 2.884, 17.285], [3.378, 5.41, 23.275], [10.372, 9.29, 24.742], [10.133, 5.182, 21.106], [10.558, 9.576, 16.689], [7.228, 8.99, 12.333], [3.306, 0.117, 21.198], [0.54, 2.759, 13.548], [9.255, 1.947, 16.326], [0.367, 5.021, 13.928], [8.848, 0.975, 19.263], [2.2, 7.741, 17.348], [8.69, 3.776, 13.785], [3.546, 5.244, 21.18], [7.182, 7.586, 16.055], [2.02, 2.878, 16.932], [0.346, 6.362, 17.473], [2.997, 2.022, 13.562], [5.712, 9.783, 14.757], [5.507, 9.542, 18.618], [1.816, 6.534, 14.432], [8.793, 2.726, 20.728], [5.376, 4.76, 17.169], [2.874, 2.734, 20.542], [4.176, 2.911, 17.306], [2.212, 9.635, 16.889], [9.02, 2.696, 12.05], [6.848, 2.745, 21.008]]}, "run_times": ["melt and quench of 2 cells with the learned potential PET-MAD, 64 runs (167 atoms): 2,176 to 5,663 s each on 4 vCPUs (AMD EPYC, Intel Xeon).", "r²SCAN relaxation, 126 runs (167 atoms): 623 to 8,731 s each on 16 vCPUs (AMD EPYC, Intel Xeon).", "HSE06 single point, 4 runs (167 atoms): 1,169 to 1,828 s each on 16 vCPUs (AMD EPYC, Intel Xeon).", "r²SCAN relaxation, with no result as it passed its time limit: 21,604 s on 16 vCPUs (Intel Xeon)."]}